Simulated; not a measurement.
{"formula": "Nb4Rh5Bi5", "space_group": "I-4", "property": "Bader charges", "method": {"name": "r²SCAN, with Bader's analysis of the density", "program": "our DFT code", "known_error": "In our tests on over 100 crystals, our DFT code's and VASP's mean charges of an element differed by 0.01 e in the median, and by about 0.3 e at most, in perchlorates, where our DFT code's match a calculation with all the electrons."}, "notes": ["Sites are numbered by element in the order of the structure's list, and are given only where an element's atoms differ by 0.05 e or more.", "A Bader charge is not an oxidation state: in a salt it's usually smaller, and in an alloy it also counts how the atoms share the space.", "Our own script averages the atoms' charges, and gives any maximum of the density on a bond between two like atoms of a non-metal or metalloid to those atoms.", "The values leave out spin–orbit coupling."], "caution": "The crystal's structure or ground state is in some doubt; see the notes after the results.", "values": {"mean_charges_e": {"Nb": 1.28, "Rh": -1.04, "Bi": 0.01}, "charges_of_unlike_sites_e": {"Rh1": -1.17, "Rh2": -1.0, "Bi1": -0.06, "Bi2": 0.03}, "mean_basin_volumes_Å3": {"Nb": 16.0, "Rh": 21.4, "Bi": 27.0}}, "structure": {"cell": {"a": 9.862, "c": 6.3}, "sites": [["Nb", "8g", 0.0968, 0.1988, 0.2568], ["Rh", "2a", 0, 0, 0], ["Rh", "8g", 0.1084, 0.7168, 0.4708], ["Bi", "2c", 0, 0.5, 0.25], ["Bi", "8g", 0.0861, 0.2207, 0.762]], "relaxed_in": "r²SCAN", "starting_structure": "a calculated one from the Open Quantum Materials Database"}, "ground_state": {"method": "r²SCAN", "program": "our DFT code", "energy_above_hull_meV_per_atom": 0, "magnetic_order": "none"}, "notes_on_the_results": {"notes": ["The remaining notes are on the crystal's structure and ground state.", "Spin–orbit coupling narrows the gap in r²SCAN little, if at all. In our tests on such compounds of Pb, Bi or Po, that gap was typically 20 to 30% narrower than HSE06's, which may itself be too wide."]}, "run_times": {"this_property": ["Our DFT code, r²SCAN single point with Bader charges (14 atoms, 160 k-points): 82 s on 4 vCPUs (Intel Xeon)."]}}